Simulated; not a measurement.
{"formula": "NiSn(SO4)2", "space_group": "C2/m", "property": "Mössbauer parameters", "of": {"nucleus": "119Sn"}, "method": {"name": "r²SCAN", "program": "dft", "known_error": "In our tests its isomer shifts missed 27 measured ones by 0.12 mm/s on average, and its splittings were typically a quarter off, and too large for tin(II)."}, "notes": ["Those differ slightly, which adds to the error of any difference between the runs, and can by itself fail a check.", "The parameters are for atoms at rest. Velocities are for the γ ray of 23.87 keV. They are calculated without the U, on the structure and in the magnetic order that r²SCAN+U gave. The splitting has the sign of eQVzz, for the excited level's tabulated quadrupole moment Q of −132 mb (Stone, IAEA, INDC(NDS)-0833, 2021).", "The hyperfine field rests on the calculated magnetic order, leaves out its orbital and dipolar parts, and isn't given as a value. At Sb in Pd₂MnSb it was 15% too large (Phys. Rev. C 13, OSTI 7362589).", "The isomer shift is against CaSnO₃ or SnO₂, from the density at the nucleus by a straight line that is fitted to the measured shifts of 27 sites. How well it ranks similar crystals hasn't been tested.", "Spin–orbit coupling is left out, which can move the gradients at and beside Sn. In our tests it moved some heavy elements' by next to nothing, and Bi's in Bi₂Se₃ by over half.", "The gradients are those of the magnetic state, whose order, uneven filling of the orbitals or slight distortion can give a site a gradient or an asymmetry that the structure's symmetry forbids.", "The remaining notes are on the crystal's structure and ground state.", "In our tests on oxides of divalent Mn or Ni, the gap in r²SCAN with a U was mostly too narrow, by up to 1.8 eV.", "r²SCAN+U can choose the wrong magnetic order, or give one to a crystal that really has none."], "values": {"sites": {"Sn": {"isomer_shift_mm_per_s": 4.67, "quadrupole_splitting_mm_per_s": 0.64, "Vzz_1e21_V_per_m2": -7.68, "asymmetry": 0.06, "Vzz_axis": "at 37° to its shortest bond (to O)", "contact_hyperfine_field_T": null}}}, "structure": {"cell": {"a": 8.059, "b": 5.218, "c": 7.318, "beta": 93.63}, "sites": [["Ni", "2a", 0, 0, 0], ["Sn", "2c", 0, 0, 0.5], ["S", "4i", 0.3684, 0, 0.2169], ["O", "4i", 0.246, 0, 0.0626], ["O", "4i", 0.2982, 0, 0.3986], ["O", "8j", 0.0235, 0.2671, 0.7923]], "relaxed_in": "r²SCAN+U (U = 2.4 eV on Ni)", "starting_structure": "a calculated one from the Alexandria database"}, "ground_state": {"method": "r²SCAN+U", "program": "dft", "energy_above_hull_meV_per_atom": 47, "magnetic_order": "antiferromagnetic"}, "notes_on_the_results": {"notes": ["At Sn the calculation gives a contact hyperfine field of size 0.1 T.", "By Löwdin's projections, Sn's valence shell holds 1.96 s and 0.92 p electrons, of which the p orbital along the axis of Vzz holds 0.36 electrons, and the two across it 0.28 each on average. These counts move charge from anions to cations, so they compare only between sites with like neighbours, and to about 0.03 electron. In our tests an imbalance of under 0.2 electron followed the gradient poorly. In a few test crystals an s electron was worth about +3.6 mm/s of shift, and a p electron −0.4."]}, "run_times": {"this_property": ["r²SCAN single point, 2 runs (24 atoms, spin-polarised): 10 s (32 k-points) and 27 s (140 k-points) on 16 vCPUs (AMD EPYC).", "r²SCAN single point with electric field gradients (24 atoms, 140 k-points, spin-polarised): 47 s on 16 vCPUs (AMD EPYC).", "r²SCAN single point (24 atoms, 140 k-points, spin-polarised): 63 s on 16 vCPUs (AMD EPYC).", "Together these used 39 vCPU-minutes."]}}